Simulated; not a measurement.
{"formula": "Ba4Pt2Au", "space_group": "I-42d", "property": "Mössbauer parameters", "of": {"nucleus": "197Au"}, "method": {"name": "r²SCAN", "program": "dft", "known_error": "Those of linear gold(I) were 11 to 38% too small, and those of square-planar gold(III) up to 1.9 mm/s off, most of all where the measured one is near zero."}, "notes": ["Spin–orbit coupling is left out, which can move the gradients at and beside Pt and Au. In our tests it moved some heavy elements' by next to nothing, and Bi's in Bi₂Se₃ by over half.", "The line was fitted to shifts from −1.47 to +2.45 mm/s, so one outside that range may be further off."], "values": {"sites": {"Au": {"isomer_shift_mm_per_s": null, "quadrupole_splitting_mm_per_s": -1.14, "Vzz_1e21_V_per_m2": -10.8, "asymmetry": 0, "Vzz_axis": "along c"}}}, "structure": {"cell": {"a": 9.82, "c": 9.738}, "sites": [["Ba", "16e", 0.0667, 0.1818, 0.3181], ["Pt", "8d", 0.3702, 0.25, 0.125], ["Au", "4a", 0, 0, 0]], "relaxed_in": "r²SCAN", "starting_structure": "a calculated one from the Alexandria database"}, "ground_state": {"method": "r²SCAN", "program": "dft", "energy_above_hull_meV_per_atom": 11, "magnetic_order": "none"}, "notes_on_the_results": {"notes": ["The parameters are for atoms at rest. Velocities are for the γ ray of 77.3 keV. The splitting has the sign of eQVzz, for the ground level's tabulated quadrupole moment Q of +547 mb (Stone, IAEA, INDC(NDS)-0833, 2021).", "At Au the isomer shift comes out as +8.30 mm/s.", "By Löwdin's projections in the DFT code, Au's d orbitals hold 9.72 electrons, and dxy + dx²−y² − (dxz + dyz)/2 − dz² is −0.01, with z along the axis of Vzz. These counts move charge from anions to cations, so they compare only between sites with like neighbours, and to about 0.03 electron. A positive imbalance makes Vzz more positive, but uneven p orbitals, which aren't counted, often outweigh it.", "The isomer shift is against a source in Pt, from the density at the nucleus by a straight line that is fitted to the measured shifts of 12 sites. It misses those by nearly a fifth of their range, so the shift isn't given as a value."]}, "run_times": {"this_property": ["r²SCAN single point with electric field gradients (14 atoms, 8×8×8 k-mesh): 2.9 min on 4 vCPUs (Intel Xeon).", "r²SCAN single point with electric field gradients on a coarser k-mesh as a check (14 atoms, 192 k-points): 1.8 min on 4 vCPUs (Intel Xeon).", "r²SCAN single point (14 atoms, 192 k-points): 73 s on 4 vCPUs (AMD EPYC).", "Together these used 24 vCPU-minutes."]}}